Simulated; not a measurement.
{"fragment": "CHNH2", "formula": "CH3N", "face": "HfSi(210)", "about": "Part of a network of reactions for the thermal atomic layer deposition of HfSi on itself. The slab was cut from the crystal at rev-vdW-DF2's lattice (a = 6.878, b = 3.778, c = 5.234 Å), and is 6.0 Å thick, with its lowest 42% of atoms held and Si outermost. In rev-vdW-DF2 it had the lowest surface energy of 39 endings of 9 low-index faces that aren't polar, each in its smallest cell, at chemical potentials midway between those of the film's equilibria with its two neighbouring solids. In rev-vdW-DF2's tests of this slab with Cl, CO and an adatom, a finer k-mesh than the energies' moved an energy of adsorption by up to 0.004 eV (0.2%), a wider cell (where the site was the same) by 0.009 eV (0.5%), and more held layers by 0.07 eV (4.1%), where the percentages are of those energies' mean size.", "method": "Plane-wave PAW DFT. rev-vdW-DF2 made the structures and vibrations, from starts that learned potentials proposed, and r²SCAN+rVV10, optB88-vdW and RPBE are single points on those structures. optB88-vdW is close kin to rev-vdW-DF2, so their agreement shows little, and RPBE has no dispersion, so it binds large fragments too weakly. A star marks what is adsorbed. Each fragment is alone in its cell on a clean face, where a film that grows is crowded and rough. Energies are electronic, with no zero-point energy unless they say so. The slab is Hf24Si24, with its lowest 20 atoms held, in a cell of 1.07 nm² by 22.5 Å, with a dipole correction. Its k-mesh is 2×2 shifted for structures and 3×3 for energies, which are extrapolated from a Gaussian smearing of 0.2 eV. Each energy had a search for lower electronic states. rev-vdW-DF2's also tested for a magnet, and the other methods have spin only where it found one. Free molecules and solids were relaxed in rev-vdW-DF2 too, in cells and meshes of their own, and each method has one cutoff for them and the slab. Atoms count as bonded within 1.22 times the sum of their covalent radii plus 0.1 Å, and hollows of different stacking aren't told apart. Wavenumbers are with the slab held still, so by the reduced mass the stretch of a bond to one of its atoms is too low, by up to about half where that atom is much the lighter.", "search": "The learned potential PET-MAD relaxed 40 starts, which were made by docking it at random sites. It then tried 16 changes to the lowest. Another learned potential relaxed 96 more starts. DFT relaxed 4 of the proposed structures.", "known_errors": ["Against 9 binding energies of H, O and small molecules on Ru, Rh and Ir, derived from measurements, the mean absolute error was 0.33 eV (29% of the mean size) in rev-vdW-DF2, 0.49 (43%) in r²SCAN+rVV10, 0.33 (29%) in optB88-vdW and 0.29 (25%) in RPBE. In rev-vdW-DF2, all of them were too strong. RPBE's error is mostly that of NH₃ and two alkanes, which it binds too weakly or not at all. In rev-vdW-DF2, 7 differences between them of over 0.2 eV (0.61 on average) were 25% off, and 100% had the right sign. So rev-vdW-DF2 missed our pass mark (0.2 eV and 25%, with differences under 50% off and 85% right in sign). Trends between faces are barely tested. No measured case had a halogen, a precursor or a large ligand, or was on Mo or a compound.", "A random 75 early fragments were searched again, about three times as hard and from another seed. In rev-vdW-DF2 that found a state over 0.1 eV lower (3% of a mean formation energy) in 6 of them, by at most 0.8 eV. The larger ones among them had had about 50 to 65 starts on PET-MAD, where later ones have 112."], "formation_energy_eV": {"reaction": "CH4(g) + NH3(g) → CHNH2* + 2 H2(g)", "rev-vdW-DF2": 0.51, "r²SCAN+rVV10": 0.62, "optB88-vdW": 0.52, "RPBE": 1.4, "range": "0.89 eV, 117% of their mean size (0.11 eV without RPBE)", "signs": "agree"}, "in_rev-vdW-DF2": {"bonded": "C to 2 Hf and 1 Si; N to 1 Hf", "bonds_to_the_slab_Å": {"C1–Si(s)": [1.9], "C1–Hf(s)": [2.4, 2.41], "N3–Hf(s)": [2.27]}, "own_bonds_Å": {"C1–H2": 1.11, "C1–N3": 1.47, "N3–H4": 1.02, "N3–H5": 1.02}, "bader_charge_e": -1.15, "bader_charges_e": {"C1": -0.84, "H2": 0.02, "N3": -1.08, "H4": 0.38, "H5": 0.38}, "work_function_eV": {"clean": 4.4, "with_it": 3.73}, "d_band_centre_of_the_bonded_atoms_when_clean_eV": 1.42, "largest_move_of_a_slab_atom_Å": 0.24, "wavenumbers_cm-1": "151 252 334 389 513 566 637 849 1018 1098 1175 1558 2815 3334 3416", "poses_and_their_eV_above_it_on_the_structures_mesh": [["C to 2 Hf and 1 Si; N to 1 Hf", 0.0], ["C to 2 Hf and 1 Si; N to 1 Hf", 0.3], ["C to 2 Hf and 1 Si; N to 1 Hf", 0.41], ["C to 1 Hf and 1 Si; N to 1 Hf", 0.47]], "structure_Å": "C1 0.00 0.00 1.00; H2 0.09 1.00 1.48; N3 -0.77 -0.98 1.77; H4 -1.61 -0.59 2.21; H5 -0.23 -1.52 2.46; Hf(s) -0.46 1.49 -0.84; Hf(s) -1.07 -1.65 -0.37; Si(s) 1.51 -0.70 0.08"}, "run_times": ["a search for a fragment's poses with the learned potential PET-MAD (53 atoms): 61 s on 16 vCPUs (Intel Xeon).", "relaxations with a learned potential, and not DFT (53 atoms): 16 s on one shared H100.", "rev-vdW-DF2 relaxation of a slab, 5 runs (48 to 53 atoms): 58 to 144 s each on 16 vCPUs (AMD EPYC, Intel Xeon).", "rev-vdW-DF2 single point on a slab, with a search for lower electronic states, 3 runs (48 to 53 atoms): 25 to 248 s each on 16 vCPUs (AMD EPYC, Intel Xeon).", "r²SCAN+rVV10 single point on a slab, with a search for lower electronic states, 2 runs (48 to 53 atoms): 87 to 90 s each on 16 vCPUs (AMD EPYC).", "optB88-vdW single point on a slab, with a search for lower electronic states, 2 runs (48 to 53 atoms): 50 s each on 16 vCPUs (AMD EPYC, Intel Xeon).", "RPBE single point on a slab, with a search for lower electronic states, 2 runs (48 to 53 atoms): 24 to 61 s each on 16 vCPUs (AMD EPYC).", "rev-vdW-DF2 force constants of an adsorbate by finite differences in the DFT code (53 atoms): 3,163 s on 16 vCPUs (Intel Xeon)."]}